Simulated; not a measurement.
{"formula": "CrSi", "space_group": "P2_13", "property": "relaxed structure and ground state", "method": {"name": "OFR2", "program": "VASP 6.6.1", "in_general": "The crystal is relaxed with density functional theory in VASP, a plane-wave PAW code, using OFR2, a meta-GGA functional that takes the density's Laplacian in place of the orbitals' kinetic energy, with spin. DFT starts from a learned potential's guess (PET-MAD or PET-OMat) where that lies near the starting structure, and from the starting structure too where the guess goes far. A few collinear magnetic orders are tried wherever a moment survives, and the relaxation keeps the starting symmetry unless such an order lowers it. All this is at 0 K, for perfectly ordered crystals, without zero-point energy, spin–orbit coupling, a Hubbard U or long-range dispersion forces. VASP gives the energies, forces and stresses, and our own optimiser moves the atoms and the cell, with the stress corrected for the finite cutoff. In our tests 14 of 17 magnets with up to four atoms gave a result, for 4 to 38 core-hours each, and most larger ones hadn't after three hours on 16 CPUs. Its stress missed its energy's slope by enough to move the volumes of elemental H, Mn and Fe by 4 to 5%, and its forces on Zr were noisy by up to 0.08 eV/Å. Two elements that it doesn't take here converged in it to energies that seem too low by over 0.1 eV per atom, and a compound could do the same.", "caveats": ["In our tests this functional took one or more elements, which it isn't run on, to energies that seem too low by over 0.1 eV per atom. A compound could do the same."]}, "caution": "Some of these results are doubtful; see the notes after them.", "structure": {"cell": {"a": 4.57}, "sites": [["Cr", "4a", 0.112, 0.112, 0.112], ["Si", "4a", 0.4033, 0.4033, 0.4033]], "relaxed_in": "OFR2", "starting_structure": "a measured one from the Crystallography Open Database", "before_relaxation": {"space_group": "P2_13", "cell": {"a": 4.62}, "sites": [["Cr", "4a", 0.114, 0.114, 0.114], ["Si", "4a", 0.404, 0.404, 0.404]]}}, "values": {"volume_Å3_per_atom": 11.93, "density_g_per_cm3": 5.57, "formation_energy_eV_per_atom": -0.221, "band_gap_eV": 0.0, "magnetic_order": "ferromagnetic", "net_spin_moment_μB_per_formula_unit": 0.87, "largest_atomic_spin_moment_μB": 0.83}, "measured": ["Measured at an unlisted temperature: a = 4.620 Å (Arkiv foer Kemi, Mineralogi och Geologi, A 11, 1, 1934; COD 1010034). Cells that old were often given in kX units, and so may be 0.2% too short. The relaxed volume is 3.2% smaller. In the measured cell, the relaxed fractional coordinates put every atom within 0.02 Å of its measured place."], "notes_on_the_results": {"notes": ["Relaxed CrSi: space group P2_13, 8 atoms in the primitive cell, 11.93 Å³ per atom, 5.57 g/cm³", "Neighbours: Cr has 7 Si (1 at 2.31, 3 at 2.41 and 3 at 2.54 Å) and 6 Cr at 2.80 Å. Si has 7 Cr (1 at 2.31, 3 at 2.41 and 3 at 2.54 Å). The shortest Si–Si distance is 2.82 Å.", "Formation energy: −0.221 eV per atom, from antiferromagnetic bcc Cr (space group Im-3m) and Si (space group Fd-3m).", "Magnetism: undecided, since the lowest states are too close to rank with confidence. One has opposed spins and no net moment, and the results here are for another, which is ferromagnetic, with a net moment of 0.87 μB per formula unit (μ₀M = 0.423 T). The moments within atomic spheres, whose radii are about 0.4 of each atom's shortest bond and so grow with it, are Cr 0.83, Si −0.03 μB.", "This is the lowest state found from 15 collinear starts. On the structure relaxed from parallel spins, rougher runs with fewer k-points give the states these energies in meV per Cr, by the share of Cr–Cr pairs that are opposed: parallel, −13.4; 1/3 at 2.79 Å (0.6 μB on Cr), −8.1; no moments, 0. With each relaxed and with the full k-points, the best other state lies 4.2 meV per Cr higher.", "Band gap (OFR2): none, so it is a metal. The density of states at the Fermi level, averaged over about 0.1 eV, is 0.76 per eV per atom. Its spin polarisation is 41%, in favour of the majority spin."]}, "run_times": {"this_calculation": ["VASP, OFR2 single point, 11 runs (8 atoms): from 71 s (256 k-points, light settings) to 27 min (432 k-points, spin-polarised) on 4 vCPUs, summing to 82 min.", "VASP, OFR2 single point, 12 runs (spin-polarised): from 92 s (8 atoms, 250 k-points, light settings) to 67 min (16 atoms, 216 k-points) on 16 vCPUs, summing to 2.5 h.", "The learned potential PET-OMat, finite-difference Hessian to precondition DFT's relaxation, 7 runs: from 8 s (8 atoms) to 12 s (16 atoms) on 4 vCPUs, summing to 68 s.", "VASP, OFR2 relaxation (8 atoms, 250 k-points, 3 steps): 3.3 min on 4 vCPUs (AMD EPYC).", "VASP, OFR2 relaxation, 5 runs (8 atoms, spin-polarised): from 13 min (250 k-points, 6 steps) to 34 min (250 k-points, 5 steps) on 16 vCPUs, summing to 2.0 h.", "VASP, OFR2 relaxation (16 atoms, 100 k-points, spin-polarised, 4 steps): 62 min on 32 vCPUs (Intel Xeon).", "VASP, OFR2 single point with band energies, 3 runs (8 atoms, 432 k-points, bands at 69 k-points, spin-polarised): 4.8 to 6.6 min each on 16 vCPUs (AMD EPYC), summing to 17 min.", "Together these used 116 vCPU-hours."]}}